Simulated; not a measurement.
{"formula": "CoPt", "space_group": "P4/mmm", "property": "dilute substitutional solute", "of": {"solute": "Ba"}, "method": {"name": "r²SCAN supercell, relaxed in a fixed cell and corrected for its strain", "program": "dft", "known_error": "In pure non-magnetic metals, plain r²SCAN missed 22 measured heats of solution by 0.13 eV on average and up to 0.5, 32 changes of volume by 0.6 Å³ and up to 3.8, with transition metals' the worst, and 18 bindings with a vacancy by 0.07 eV and up to 0.2, and all three heats at saturation were 0.3 to 0.7 eV too high; no compound was checked; no magnet was checked in this functional."}, "notes": ["One atom of Ba took the place of one of Co or Pt in a ferromagnetic supercell of 64 atoms that repeats every 10.6 Å, and the atoms were relaxed in the fixed cell. Each of two unlike sites was calculated.", "No site between the atoms was calculated. Each relaxation kept its starting symmetry, so a lower form with less would have been missed. Zero-point motion and the entropy of vibrations are left out.", "The values leave out spin–orbit coupling.", "The remaining notes are on the crystal's structure and ground state.", "r²SCAN puts the magnetic metals Cr, Fe and Co too low in energy beside many of their compounds, so one that has been made can seem unstable, most of all where that element is among its competing phases.", "r²SCAN can give a metal moments that are too large, or that the real one lacks, and can choose the wrong order."], "caution": "Some of these results are doubtful; see the notes after them.", "values": {"replaces": "Co", "heat_of_solution_from_its_element_eV": 2.98, "chemical_potential_of_the_replaced_atom_for_that_heat_from_its_element_eV": -0.1, "heat_of_solution_at_saturation_eV": 5.47, "change_of_volume_Å3_per_solute_atom": 23.3}, "structure": {"cell": {"a": 2.675, "c": 3.732}, "sites": [["Co", "1a", 0, 0, 0], ["Pt", "1d", 0.5, 0.5, 0.5]], "relaxed_in": "r²SCAN", "starting_structure": "a measured one from the Crystallography Open Database"}, "ground_state": {"method": "r²SCAN", "program": "dft", "energy_above_hull_meV_per_atom": 2, "magnetic_order": "ferromagnetic"}, "notes_on_the_results": {"notes": ["Its heat of solution on Co is 2.98 eV, counted from bcc Ba (space group Im-3m). That is for the growth of the host that favours the solute most, with a chemical potential, counted from the element at 0 K, of −0.10 eV for Co, in equilibrium with solid CoPt₂ from Alexandria. It would be 4.35 eV on Pt, in the growth that favours each. At saturation the heat on Co is 5.47 eV, with chemical potentials, counted from the elements at 0 K, of −2.49 eV for Ba and −0.10 eV for Co, in equilibrium with solid Co₃Pt from the Materials Project and solid BaPt₅ from the Materials Project. The higher that is, the less dissolves.", "Relaxing moves the nearest atoms: 8 Pt by 0.16 Å outwards on average; 4 Co by 0.22 Å outwards on average. By the cell's stress and the host's bulk modulus, each atom of Ba would swell the crystal by 23.3 Å³, or 175% of a mean atom's volume. For the fixed cell's strain, 0.30 eV has been taken off its energy there. For so large a misfit, larger cells changed the heats by up to 0.2 eV in our tests. The Ba has next to no moment. It changes the crystal's net moment by −2.84 μB."]}, "run_times": {"this_property": ["Choice of a supercell: 5 s on 16 vCPUs (Intel Xeon).", "r²SCAN single point, 3 runs (2 atoms, 6,144 k-points, spin-polarised): 11 to 41 s each on 4 vCPUs, summing to 93 s.", "r²SCAN single point, 2 runs (64 atoms, 192 k-points, spin-polarised): 4.6 to 7.3 min each on 16 vCPUs (AMD EPYC).", "r²SCAN relaxation in a fixed cell, 4 runs (64 atoms, 16 k-points, spin-polarised): from 73 s (5 steps) to 3.2 min (7 steps) on 16 vCPUs (AMD EPYC), summing to 8.3 min.", "Together these used 5.5 vCPU-hours.", "Its runs, timed or not, include those on the perfect crystal, but not any shared ones behind its elements' energies and its competing phases."]}}